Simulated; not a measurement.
{"formula": "YMgZn4", "space_group": "F-43m", "property": "relaxed structure and formation energy", "method": {"name": "r²SCAN", "program": "dft", "known_error": "On alloys and other crystals with few anions or none in our tests, it missed measured formation enthalpies by 0.05 eV per atom and volumes by 1.5% on average. Its competing phases and elements may have used any of our builds. Put on one zero, their energies agreed within 0.13 meV per atom in nine of ten, but about one magnetic run in fifty ended in another state."}, "notes": ["A learned potential took the relaxation's first steps, and DFT finished it. No distortion of lower symmetry was looked for, except any that an order of spins or orbitals brings, so the crystal may be unstable against one.", "The hull is built from a list of measured and predicted phases of these elements, in the same method. Most of those were relaxed by a learned potential and then loosely by DFT, which in a few left the potential's cell as it was.", "In our tests the cohesive energies of 22 transition metals missed by 0.4 eV per atom on average, and a compound carries its elements' errors in proportion.", "The states at the Fermi level are averaged over about 0.1 eV.", "The formation energy is relative to hcp Y (ferromagnetic in r²SCAN, unlike the real metal; the moments lower that metal by about 40 meV per Y atom), hcp Mg and hcp Zn."], "structure": {"cell": {"a": 7.499}, "sites": [["Y", "4a", 0, 0, 0], ["Mg", "4c", 0.25, 0.25, 0.25], ["Zn", "16e", 0.6258, 0.6258, 0.6258]], "relaxed_in": "r²SCAN", "before_relaxation": {"source": "a calculated one from the Alexandria database", "space_group": "F-43m", "cell": {"a": 7.581}, "sites": [["Y", "4a", 0, 0, 0], ["Mg", "4c", 0.25, 0.25, 0.25], ["Zn", "16e", 0.6257, 0.6257, 0.6257]]}}, "values": {"formation_energy_eV_per_atom": -0.264, "energy_above_hull_meV_per_atom": 64, "cohesive_energy_eV_per_atom": 2.22, "band_gap_eV": 0.0, "states_at_fermi_level_per_eV_per_atom": 0.32, "unenhanced_sommerfeld_coefficient_mJ_per_K2_per_mol_of_atoms": 0.74, "density_g_per_cm3": 5.9, "volume_Å3_per_atom": 17.57, "magnetic_order": "none", "dimensions_of_bonding": 3, "is_polar": false, "nearest_neighbours_Å": {"Zn–Zn": 2.63, "Mg–Zn": 3.11, "Y–Zn": 3.11}, "neighbours": {"Y": "12 Zn at 3.11 Å and 4 Mg at 3.25 Å", "Mg": "12 Zn at 3.11 Å and 4 Y at 3.25 Å", "Zn": "6 Zn (3 at 2.63 and 3 at 2.67 Å), 3 Y at 3.11 Å and 3 Mg at 3.11 Å [icosahedron]"}, "lowest_mixture_of_other_formulas": [{"formula": "YMgZn5", "space_group": "Pnma", "share_of_atoms": 0.778, "formation_energy_eV_per_atom": -0.318, "structure_is_by_analogy": true}, {"formula": "YMgZn2", "space_group": "Fm-3m", "share_of_atoms": 0.222, "formation_energy_eV_per_atom": -0.361, "structure_is_from": "the Materials Project"}], "energy_above_that_mixture_meV_per_atom": 64}, "notes_on_the_results": {"notes": ["Another structure of this formula, one from Alexandria in space group P6/mmm, lies 63 meV per atom below the crystal. That structure has a formation energy of −0.326 eV per atom and 18.2 Å³ per atom, and is listed with 6 atoms in its primitive cell. On its own mesh of k-points, that structure's gap is zero in r²SCAN.", "No lower state came from starting with parallel or opposed spins."]}, "run_times": {"relaxation_and_ground_state": ["The learned potential PET-MAD, first guess at the structure, which DFT may not use (6 atoms): 11 s on 4 vCPUs (Intel Xeon).", "r²SCAN single point, 10 runs: from 3 s (6 atoms, 7×7×7 k-mesh, light settings) to 19 s (12 atoms, 256 k-points, spin-polarised, light settings) on 4 vCPUs (AMD EPYC), summing to 79 s.", "r²SCAN relaxation (6 atoms, 7×7×7 k-mesh, 4 steps): 5 s on 4 vCPUs (AMD EPYC).", "r²SCAN single point with band energies (6 atoms, 432 k-points, bands at 83 k-points): 12 s on 4 vCPUs (Intel Xeon).", "Together these used 7.1 vCPU-minutes."]}}